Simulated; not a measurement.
{"formula": "La4AuO7", "space_group": "C2/m", "property": "optical response and colour of a metal", "method": {"name": "r²SCAN", "program": "dft", "known_error": "In our tests on 21 metals, its reflectance near 633 nm missed the measured one by 4 percentage points in the median, but by 19 to 28 in copper, TiN and AuAl₂, and in an earlier test by 38 in VN."}, "notes": ["The spectrum is that of independent particles, without local fields or spin–orbit coupling. The free electrons' damping isn't calculated, but taken as 0.1 eV. The transitions between bands are smeared by 0.1 eV, and their lifetimes, which would smooth peaks and dips, are left out.", "A reflectance is a flat surface's at normal incidence, and the colour is that of its mirror reflection in daylight. They and ε are means over polarisations. The film is free-standing and has that mean ε, and the sunlight is AM1.5G. The sphere is far smaller than the wavelength, and a value for a range is a mean over photon energy. The dip is the lowest clear local minimum from 390 to 750 nm, and its place is only rough.", "The lowest plasmon is taken as the first energy at which ε₁ rises through zero with an ε₂ under 2, or under 5 if that zero is sharp. The strongest peak of energy loss can lie far higher."], "caution": "Some of these results are doubtful; see the notes after them.", "structure": {"cell": {"a": 13.228, "b": 4.251, "c": 9.275, "beta": 133.02}, "sites": [["La", "4i", 0.2493, 0, 0.8391], ["La", "4i", 0.4149, 0, 0.6107], ["Au", "2a", 0, 0, 0], ["O", "2b", 0, 0.5, 0], ["O", "4i", 0.0899, 0, 0.8854], ["O", "4i", 0.1994, 0, 0.5481], ["O", "4i", 0.3642, 0, 0.3037]], "relaxed_in": "r²SCAN", "starting_structure": "a calculated one from the Alexandria database"}, "values": {"unscreened_plasma_energy_of_free_electrons_eV": 2.29, "least_unscreened_plasma_energy_over_polarisations_eV": 0.02, "polarisation_of_plasmon_and_onset": "in the direction in which the crystal conducts best", "lowest_plasmon_eV": 1.72, "interband_onset_eV": 2.99, "width_of_clear_window_above_plasmon_eV": 1.27, "reflectance_percent": {"450 nm": 15, "550 nm": 13, "633 nm": 11, "650 nm": 11}, "permittivity_at_633_nm": {"ε1": 4.0, "ε2": 0.1}, "dip_in_reflectance": {"wavelength_nm": 660, "reflectance_percent": 11}, "interband_ε2": {"0.5 eV": 0.0, "0.75 eV": 0.0, "1 eV": 0.0, "1.25 eV": 0.0, "1.5 eV": 0.0, "2 eV": 0.03, "3 eV": 0.49, "5 eV": 1.9}, "colour_CIELAB": {"L*": 43, "a*": -3, "b*": -5, "C*": 5}, "sunlight_absorbed_by_an_opaque_piece_percent": 75, "daylight_through_a_10_nm_film_percent": 94, "width_of_hyperbolic_range_eV": 1.36, "absorption_of_a_small_sphere_in_water_um2_per_um3": {"400 to 700 nm": 1.7, "700 to 1350 nm": 12}, "mean_interband_ε2_from_800_to_2500_nm": 0.0}, "ground_state": {"method": "r²SCAN", "program": "dft", "energy_above_hull_meV_per_atom": 56, "magnetic_order": "none"}, "notes_on_the_results": {"notes": ["The free electrons' plasma energy is 2.29 eV (4.0 along b, 0.2 along a and 0.0 perpendicular to the ab plane). The plasmon is given for light polarised in the direction in which the crystal conducts best. With the transitions between bands, the lowest plasmon lies at 1.72 eV, where that polarisation's ε₁ rises through zero and ε₂, with the free electrons' part, is 0.32.", "Up to 8 eV, the mean ε₂ of the transitions between bands has local peaks of 2.0 at 4.0 eV, 6.0 at 5.6 eV and 6.2 at 6.2 eV. For light polarised in the direction in which the crystal conducts best, the ε₂ of the transitions between bands first reaches 1 at 2.99 eV. It stays under 1 from the plasmon up to 2.99 eV, which is a clear window of 1.27 eV.", "At 633 nm, by axis, ε is 1.4 + 0.26i along b, 4.8 + 0.01i at 61° from c and 5.9 + 0.01i at 18° from a. Depending on the polarisation, the reflectance runs from 1 to 17%, a contrast of 16 points.", "Between 0.5 and 5 eV, a small sphere of it in water absorbs with its most prominent peak at 1.35 eV, where its cross-section for each volume is 75 μm² per μm³ and ε is −3.5 + 0.64i for the polarisation that absorbs most. The sphere's plasmon needs ε₁ near −3.5 and a small ε₂.", "From 0.3 eV, the lowest energy that is looked at, to 1.66 eV the crystal is hyperbolic: ε₁ is negative for one polarisation and positive for another, and in both larger in size than ε₂. The loss matters least at 1.01 eV, where ε is −10 + 1.5i along b and 4.6 + 0.00i at 62° from c. Its upper end is set by the negative ε₁, and just beyond it ε is −0.34 + 0.34i along b.", "Its free electrons move almost only along one direction. Such a metal often opens a gap by a Peierls distortion, which needs a larger cell or less symmetry than the relaxation allows. r²SCAN misplaces the f levels of La, so the transitions from or to them are unreliable."]}, "run_times": {"this_property": ["r²SCAN single point with independent-particle optics (12 atoms, 320 k-points, 80-point k-mesh for the optics, 159 bands, k·p interpolation between the k-points): 43 s on 16 vCPUs (AMD EPYC)."]}}